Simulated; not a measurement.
{"formula": "C9H16BNS", "space_group": "Cc", "property": "refractive index and optical absorption", "method": {"name": "r²SCAN+rVV10 by independent particles, moved to HSE06's gap, without excitons, local fields, phonons or spin–orbit coupling", "program": "dft", "known_error": "In our tests on three crystals of molecules or rare-gas atoms the refractive index was 6 to 9% too high, partly because their relaxed cells are denser than the measured ones."}, "notes": ["Local fields, which are strong in a molecule or a molecular ion, would lower the index most along its bonds, and can halve the birefringence.", "The onsets rest on HSE06's gap, which is too narrow in such crystals, and leave out excitons, which lower a real edge and so take back much of that error, or reverse it. In our two tests, that gap lay 0.3 and 0.4 eV above the measured edge of absorption.", "Coordinates of k are in the reciprocal axes of the conventional cell.", "The remaining notes are on the crystal's structure and ground state.", "In a crystal of molecules, the gap in r²SCAN+rVV10 was typically 35 to 45% narrower than by G₀W₀ in our tests."], "values": {"refractive_index_at_long_wavelengths": 1.72, "electronic_permittivity": 2.97, "refractive_index_at_589_nm": 1.76, "refractive_index_at_589_nm_by_polarisation": {"at 7° from c": 1.66, "nearly perpendicular to the bc plane": 1.8, "along b": 1.82}, "birefringence_at_long_wavelengths": 0.138, "birefringence_at_589_nm": 0.162, "abbe_number": 24, "onset_of_direct_absorption_at_1_per_μm_eV": 4.3, "onset_above_band_gap_eV": 0.04, "onset_of_direct_absorption_at_10_per_μm_eV": 4.45, "direct_absorption_at_589_nm_per_μm": 0, "efficiency_of_an_ideal_solar_cell_0.5_μm_thick_by_direct_absorption_percent": 0.0}, "structure": {"cell": {"a": 5.863, "b": 26.057, "c": 7.153, "beta": 112.7}, "sites": [["C", "4a", 0, 0.0164, 0], ["C", "4a", 0.0288, 0.0976, 0.846], ["C", "4a", 0.0537, 0.3303, 0.6455], ["C", "4a", 0.141, 0.0556, 0.9672], ["C", "4a", 0.1302, 0.4388, 0.2903], ["C", "4a", 0.2433, 0.4806, 0.4104], ["C", "4a", 0.2709, 0.399, 0.2567], ["C", "4a", 0.4149, 0.3813, 0.8284], ["C", "4a", 0.4599, 0.2937, 0.7352], ["H", "4a", 0.021, 0.1957, 0.6334], ["H", "4a", 0.0616, 0.3438, 0.5037], ["H", "4a", 0.0874, 0.016, 0.5954], ["H", "4a", 0.1038, 0.12, 0.4406], ["H", "4a", 0.1399, 0.1281, 0.8213], ["H", "4a", 0.1488, 0.2063, 0.3476], ["H", "4a", 0.1306, 0.4893, 0.9353], ["H", "4a", 0.2051, 0.2658, 0.9759], ["H", "4a", 0.3414, 0.0537, 0.0369], ["H", "4a", 0.3032, 0.4068, 0.8791], ["H", "4a", 0.383, 0.2552, 0.7201], ["H", "4a", 0.414, 0.3946, 0.6837], ["H", "4a", 0.4562, 0.3069, 0.589], ["H", "4a", 0.4419, 0.144, 0.1952], ["H", "4a", 0.4302, 0.0636, 0.7209], ["H", "4a", 0.4766, 0.2082, 0.1254], ["B", "4a", 0.3083, 0.3069, 0.016], ["N", "4a", 0.3079, 0.3289, 0.8041], ["S", "4a", 0.1051, 0.3462, 0.1145]], "relaxed_in": "r²SCAN+rVV10", "starting_structure": "a measured one from the Crystallography Open Database"}, "ground_state": {"method": "r²SCAN+rVV10", "program": "dft", "energy_above_hull_meV_per_atom": 165, "magnetic_order": "none"}, "notes_on_the_results": {"notes": ["Every transition is moved up by 0.77 eV, which makes the least direct gap 4.30 eV, as in HSE06. The band gap in HSE06 is 4.26 eV, and without phonons nothing is absorbed between the two.", "The transition across r²SCAN+rVV10's least direct gap, at the zone-boundary point k = (0.5, 0.5, 0), is weak: its Kane energy 2|p|²/m is 0.10 eV, as a mean over polarisations. The first transition at that point whose mean Kane energy is 1 eV or more lies 0.27 eV higher.", "Some polarisation reaches 1 per μm at 4.30 eV, and at 4.49 eV all of them do, a spread of 0.18 eV. The first polarisation lies along b and the last at 14° from c, 90° apart.", "Up to 11 eV, the mean ε₂, smoothed by 0.1 eV, has peaks of 3.1 at 4.7 eV and 3.3 at 6.1 eV."]}, "run_times": {"this_property": ["HSE06 single point with band energies (56 atoms, 15 k-points, bands at 5 k-points): 36 s on 16 vCPUs (AMD EPYC).", "r²SCAN+rVV10 single point with independent-particle optics (56 atoms, 40 k-points, 194 bands, k·p interpolation between the k-points): 41 s on 16 vCPUs (AMD EPYC).", "r²SCAN+rVV10 single point with independent-particle optics (56 atoms, 40 k-points, 1 k-point for the optics, 82 empty bands): 34 s on 16 vCPUs (AMD EPYC).", "Together these used 30 vCPU-minutes."]}}